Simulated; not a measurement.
{"formula": "RuCl2F5", "space_group": "P-1", "property": "magnetic ground state among collinear orders", "method": {"name": "r²SCAN+rVV10", "program": "dft", "known_error": "On oxides and halides that come out as metals without a U in our tests, it told rightly whether a magnet has a net moment or is an antiferromagnet in 25 of 44, and gave moments to 32 of 38 that have no magnetic order. Its competing phases and elements may have used any of our builds. Put on one zero, their energies agreed within 0.13 meV per atom in nine of ten, but about one magnetic run in fifty ended in another state."}, "notes": ["The moments are spins alone, and a site's is that within a sphere whose radius is about 0.4 of its atom's shortest bond. That holds only a third to three quarters of a 4d or 5d ion's spin.", "A label such as Ru1 counts that element's sites, in the structure's order.", "The polarisation is averaged over about 0.1 eV.", "Without a U, r²SCAN+rVV10 can turn an insulating oxide or halide with moments into a metal.", "r²SCAN+rVV10 can give a metal moments that are too large, or that the real one lacks, and can choose the wrong order."], "caution": "Some of these results are doubtful; see the notes after them.", "structure": {"cell": {"a": 6.106, "b": 7.328, "c": 7.138, "alpha": 96.05, "beta": 81.33, "gamma": 63.02}, "sites": [["Ru", "1a", 0, 0, 0], ["Ru", "1c", 0, 0.5, 0], ["Cl", "2i", 0.3419, 0.0549, 0.454], ["Cl", "2i", 0.3876, 0.4887, 0.4184], ["F", "2i", 0.0435, 0.9007, 0.7411], ["F", "2i", 0.0929, 0.7205, 0.0619], ["F", "2i", 0.1129, 0.3955, 0.2133], ["F", "2i", 0.3184, 0.3375, 0.8463], ["F", "2i", 0.3328, 0.937, 0.9571]], "relaxed_in": "r²SCAN+rVV10", "starting_structure": "a calculated one from the Alexandria database"}, "values": {"magnetic_order": "ferrimagnetic", "kind_of_order_is_decided_in_this_method": false, "net_moment_μB_per_formula_unit": 0.0, "site_moments_μB": {"Ru1": 1.53, "Ru2": -1.38, "Cl2": -0.06, "Cl1": -0.05, "F5": 0.2, "F4": -0.18, "F1": 0.18, "F3": -0.14}, "spin_polarisation_at_fermi_level_percent": 69, "whole_band_gap_of_the_insulating_spin_eV": 0.2}, "ground_state": {"method": "r²SCAN+rVV10", "program": "dft", "energy_above_hull_meV_per_atom": 54}, "notes_on_the_results": {"notes": ["Another order lies about as low in the rougher runs, and the net moment is small, so the kind of order isn't decided.", "By their coarse meshes of k-points, the list's energies can be several meV off.", "The runs in the list of orders had another structure, spin state or filling of the orbitals than the ground state, so their energies don't measure the coupling of its spins.", "The crystal's relaxation began in space group P-1 with 8 atoms in the primitive cell, and didn't keep that symmetry.", "Spins are opposed in all of the Ru1–Ru2 pairs at 3.66 Å.", "This is the lowest state found from 19 collinear starts. The list's distances and energies, per Ru, are from rougher runs with fewer k-points, on one structure from earlier in the search, far from the final one. With the two compared states relaxed and with the full k-points, this state lies 9.7 meV per Ru below parallel spins. The order that is lowest in the list ends 157 meV per Ru above this one. It seems to lack the change of structure that this one has. So that difference may be no coupling of the spins, and the pattern of the opposed spins is in doubt. The list leaves out further states, from +1.4 up.", "Parallel spins gain 150 meV per Ru by a distortion that changes the crystal's symmetry, to which an opposed order led, and the comparison allows for that.", "It is a half-metal, with its gap in the spin of the negative moments. The polarisation's average reaches an edge of that gap, so the polarisation isn't a half-metal's 100% in the other spin, and the crystal may only be near one.", "The ground state leaves out spin–orbit coupling, which is strong on Ru, and can change or remove the moments, and with them the order and any gap."]}}